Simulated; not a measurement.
{"formula": "CaBi2", "space_group": "Cmcm", "property": "relaxed structure and ground state", "method": {"name": "r²SCAN+D4", "program": "dft", "in_general": "The crystal is relaxed with density functional theory in a plane-wave PAW code, using r²SCAN+D4, with spin. That is r²SCAN, a meta-GGA functional, with the D4 correction for dispersion forces. DFT starts from a learned potential's guess (PET-MAD or PET-OMat) where that lies near the starting structure, and from the starting structure too where the guess goes far. A few collinear magnetic orders are tried wherever a moment survives, and the relaxation keeps the starting symmetry unless such an order lowers it. All this is at 0 K, for perfectly ordered crystals, without zero-point energy, spin–orbit coupling or a Hubbard U. D4 adds an attraction between pairs of atoms, whose strength goes by their elements, their numbers of neighbours and their estimated charges, and a term for triples. For many elements the pairs' strength can change abruptly with the number of neighbours, which put steps of up to 40 meV per atom in the energies of their measured crystals as we scaled the cells. Such steps turned up with Be, Na, Mg, K, Ca, Cr, Mn, Fe, Co, Ni, Rb, Sr, Tc, Ru, Pd, In, Sn, Cs, Ba, Eu, Re, Os, Tl and Pb, though seldom with some of them. Smaller ones, of up to about 7 meV per atom, also turned up with some of the other elements, most often Mo and W."}, "notes": ["The dispersion term of r²SCAN+D4 can change abruptly with an atom's number of neighbours. As we scaled measured crystals' cells, this put steps of up to 25 meV per atom in the energies of some with Ca. We didn't check this crystal or its elements' references for such a step. One could make its cell and energy wrong."], "values": {"volume_Å3_per_atom": 30.9, "density_g_per_cm3": 8.21, "formation_energy_eV_per_atom": -0.636, "band_gap_eV": 0.0, "magnetic_order": "none"}, "structure": {"cell": {"a": 4.745, "b": 17.341, "c": 4.506}, "sites": [["Ca", "4c", 0, 0.1017, 0.25], ["Bi", "4c", 0, 0.4365, 0.25], ["Bi", "4c", 0, 0.7416, 0.25]], "relaxed_in": "r²SCAN+D4", "starting_structure": "a measured one from the Crystallography Open Database", "before_relaxation": {"space_group": "Cmcm", "cell": {"a": 4.697, "b": 17.069, "c": 4.613}, "sites": [["Ca", "4c", 0, 0.0974, 0.25], ["Bi", "4c", 0, 0.4342, 0.25], ["Bi", "4c", 0, 0.7449, 0.25]]}}, "measured": ["Measured at an unlisted temperature: a = 4.697 Å, b = 17.069 Å and c = 4.613 Å (Winiarski et al., Physical Chemistry Chemical Physics, 2016; COD 7226121). The relaxed volume is 0.2% larger. In the measured cell, the relaxed fractional coordinates put every atom within 0.08 Å of its measured place. One Ca atom's 2 nearest Ca in the measured crystal lie at a mean of 4.05 Å, and in the relaxed one the same atoms lie at a mean of 4.19 Å. Either the calculation or the measurement may be at fault, since published coordinates are often much less sure than the cell."], "notes_on_the_results": {"notes": ["Relaxed CaBi₂: space group Cmcm, 6 atoms in the primitive cell, 30.90 Å³ per atom, 8.21 g/cm³", "Neighbours: Ca has 10 Bi at 3.34 to 3.72 Å. Bi1 has 2 Bi at 3.15 Å and 6 Ca (4 at 3.34 and 2 at 3.72 Å). Bi2 has 4 Bi at 3.28 Å and 4 Ca (2 at 3.39 and 2 at 3.53 Å).", "Formation energy: −0.636 eV per atom, from fcc Ca (space group Fm-3m) and rhombohedral Bi (space group R-3m).", "Magnetism: no moments survive from a start with parallel spins.", "Band gap (r²SCAN+D4): none, so it is a metal. Its electrons could fill whole bands, but these overlap the next by at least 1.21 eV. The density of states at the Fermi level, averaged over about 0.1 eV, is 0.28 per eV per atom."]}, "run_times": {"this_calculation": ["r²SCAN+D4 single point, 4 runs (6 atoms): from 6 s (160 k-points, light settings) to 22 s (512 k-points) on 4 vCPUs (AMD EPYC), summing to 45 s.", "r²SCAN+D4 relaxation (6 atoms, 224 k-points, 6 steps): 23 s on 4 vCPUs (AMD EPYC).", "r²SCAN+D4 relaxation (6 atoms, 512 k-points, 5 steps): 9 s on 16 vCPUs (AMD EPYC).", "r²SCAN+D4 single point with band energies (6 atoms, 280 k-points, bands at 220 k-points): 8 s on 16 vCPUs (AMD EPYC).", "Together these used 9.1 vCPU-minutes."]}}